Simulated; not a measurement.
{"formula": "K4LaAc3Se8", "space_group": "R-3m", "property": "electric field gradients and quadrupole couplings", "method": {"name": "r²SCAN+rVV10", "program": "dft", "known_error": "In our tests on 74 crystals, 83 quadrupole couplings of various elements lay typically 10% from the measured ones, and within 25% four times in five, though small ones can be far off."}, "notes": ["The gradients are for atoms at rest. Vzz is the tensor's principal value of largest size. A coupling is the size of eQVzz/h, for the isotope's tabulated quadrupole moment Q (Stone, IAEA, INDC(NDS)-0833, 2021). A site's number counts its element's sites in the structure's order.", "We haven't compared a gradient at Ac with measurement, so the known error doesn't cover it.", "The values leave out spin–orbit coupling.", "The remaining notes are on the crystal's structure and ground state.", "The gap in r²SCAN+rVV10 is typically 20 to 30% too narrow, by our tests.", "With spin–orbit coupling a gap in r²SCAN+rVV10 is usually too narrow, so it needn't be nearer the real one than the gap without."], "structure": {"cell": {"a": 9.037, "c": 22.692}, "sites": [["K", "3a", 0, 0, 0], ["K", "9e", 0.5, 0, 0], ["La", "3b", 0, 0, 0.5], ["Ac", "9d", 0.5, 0, 0.5], ["Se", "6c", 0, 0, 0.2412], ["Se", "18h", 0.1634, 0.8366, 0.5732]], "relaxed_in": "r²SCAN+rVV10", "starting_structure": "a calculated one from the Alexandria database"}, "values": {"sites": {"K1": {"Vzz_1e21_V_per_m2": -0.5, "asymmetry": 0.0, "isotope": "39K", "quadrupole_coupling_size_MHz": 0.725, "highest_NQR_line_MHz": 0.363}, "K2": {"Vzz_1e21_V_per_m2": -0.67, "asymmetry": 0.28, "isotope": "39K", "quadrupole_coupling_size_MHz": 0.975, "highest_NQR_line_MHz": 0.493}, "La": {"Vzz_1e21_V_per_m2": 3.47, "asymmetry": 0.0, "Vzz_axis": "along c", "isotope": "139La", "quadrupole_coupling_size_MHz": 17.3, "highest_NQR_line_MHz": 3.7}, "Ac": {"Vzz_1e21_V_per_m2": 10.0, "asymmetry": 0.21}, "Se1": {"Vzz_1e21_V_per_m2": 0.81, "asymmetry": 0.0}, "Se2": {"Vzz_1e21_V_per_m2": 1.37, "asymmetry": 0.42}}}, "ground_state": {"method": "r²SCAN+rVV10", "program": "dft", "energy_above_hull_meV_per_atom": 2, "magnetic_order": "none"}, "run_times": {"this_property": ["r²SCAN+rVV10 single point with electric field gradients (16 atoms, 4×4×4 k-mesh): 73 s on 4 vCPUs (Intel Xeon)."]}}